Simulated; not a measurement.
{"step": "CH3CHC(CH)CHCHCH* → CHCHCHCCH* + CH3CH*", "face": "CoSi₂(111)", "about": "Part of a network of reactions for the thermal atomic layer deposition of CoSi2 on itself. The slab was cut from the crystal at rev-vdW-DF2's lattice (a = 5.349 Å), and is 10.7 Å thick, with its lowest 50% of atoms held and Si outermost. In rev-vdW-DF2 it had the lowest surface energy of 18 endings of 9 low-index faces that aren't polar, each in its smallest cell, at chemical potentials midway between those of the film's equilibria with its two neighbouring solids. In rev-vdW-DF2's tests of this slab with Cl, CO and an adatom, a finer k-mesh than the energies' moved an energy of adsorption by up to 0.02 eV (1.6%), a wider cell (where the site was the same) by 0.01 eV (1.2%), and more held layers by 0.09 eV (7.5%), where the percentages are of those energies' mean size.", "method": "Plane-wave PAW DFT in our DFT code. rev-vdW-DF2 made the structures and vibrations, from starts that learned potentials proposed, and r²SCAN+rVV10, optB88-vdW and RPBE are single points on those structures. optB88-vdW is close kin to rev-vdW-DF2, so their agreement shows little, and RPBE has no dispersion, so it binds large fragments too weakly. A star marks what is adsorbed. Each fragment is alone in its cell on a clean face, where a film that grows is crowded and rough. Energies are electronic, with no zero-point energy unless they say so. The slab is Co36Si72, with its lowest 54 atoms held, in a cell of 1.12 nm² by 27.5 Å, with a dipole correction. Its k-mesh is 2×2 shifted for structures and 3×3 shifted for energies, which are extrapolated from a Gaussian smearing of 0.2 eV. Each energy had a search for lower electronic states. rev-vdW-DF2's also tested for a magnet, and the other methods have spin only where it found one. Wavenumbers are with the slab held still, so by the reduced mass the stretch of a bond to one of its atoms is too low, by up to about half where that atom is much the lighter. Reactants and products are each at their lowest found, and apart, from runs that aren't among those timed here. Atoms count as bonded within 1.22 times the sum of their covalent radii plus 0.1 Å, and hollows of different stacking aren't told apart.", "search": "The learned potential PET-MAD began 18 scans and 40 guesses with the bonds half made, and refined the lowest, which it also tried at 24 other places. Another learned potential climbed from 32 copies of the lowest tops. DFT tried 2 of the lowest paths, and a lower one may exist. Moves between sites and conformers are taken to be faster than the step. One calculator jumped between all these structures, which is the likely cause of any warning on its trajectory's energy.", "known_errors": ["Against 15 barriers of small molecules on Ru, Rh, Ir and NiAl, derived from measurements (three are those of functionals that match molecular beams, one of them RPBE), the mean absolute error was 0.41 eV (46% of the mean size) in rev-vdW-DF2, 0.50 (55%) in r²SCAN+rVV10, 0.35 (39%) in optB88-vdW and 0.16 (18%) in RPBE. On average rev-vdW-DF2 put the 7 from the gas 0.56 eV (77%) too low, the 5 splittings on the surface 0.29 eV (31%) too low and the 3 recombinations 0.28 eV (22%) too high. In rev-vdW-DF2, 29 differences between them of over 0.2 eV (0.87 on average) were 58% off, and 86% had the right sign. So rev-vdW-DF2 missed our pass mark (0.2 eV and 25%, with differences under 50% off and 85% right in sign). RPBE met it. Trends between faces are barely tested. No measured case had a halogen, a precursor or a large ligand, or was on Mo or a silicide.", "A random 162 steps were searched again on PET-MAD alone, about three times as hard and from another seed. In rev-vdW-DF2 its top was over 0.1 eV lower (about 14% of a typical barrier) in 24, and that much higher in 11. Only 10 of the lower ones were converged saddles that lead to the products, and those were at most 0.5 eV lower.", "As a test of the program alone, VASP made r²SCAN+rVV10 single points on the same structures for 1099 steps of smaller fragments without spin. Its barriers differed from our DFT code's by a mean 0.004 eV (0.6% of their mean size), and by at most 0.03."], "outcome": "The top is a saddle that was converged on DFT's forces, with a negative curvature along its mode. DFT relaxations from its two sides gave the structures before and after it. Those could stop at 0.05 eV/Å, so either may be a shelf and no true minimum.", "top_above_the_reactants_eV": {"rev-vdW-DF2": 0.97, "r²SCAN+rVV10": 0.86, "optB88-vdW": 1.0, "RPBE": 0.97, "range": "0.14 eV, 15% of their mean size (0.14 eV without RPBE)"}, "reaction_energy_eV": {"rev-vdW-DF2": 0.07, "r²SCAN+rVV10": -0.05, "optB88-vdW": 0.04, "RPBE": -0.1, "range": "0.17 eV, of values near zero (0.12 eV without RPBE)", "signs": "differ"}, "rates": {"about": "By transition-state theory, at kT/h over the highest in free energy of the top and the two sides, with no tunnelling, diffusion or count of equivalent paths. Where two fragments meet, a constant is per site, and is to be multiplied by both coverages. The adsorbate's atoms vibrate harmonically on a rigid slab, with imaginary modes and those under 50 cm⁻¹ raised to that, which understates the entropy of what is loosely bound.", "°C": [200, 300, 400], "forward": {"rev-vdW-DF2_zero_point_change_to_the_top_eV": -0.07, "rev-vdW-DF2_prefactor_over_the_top_at_300_°C_per_s": "1.3e+13", "log10_rate_constant_per_s": {"rev-vdW-DF2": [3.5, 5.2, 6.4], "r²SCAN+rVV10": [4.7, 6.2, 7.3], "optB88-vdW": [3.2, 5.0, 6.3], "RPBE": [3.5, 5.2, 6.5], "range": [1.5, 1.2, 1.0], "range_without_RPBE": [1.5, 1.2, 1.0]}}, "backward": {"rev-vdW-DF2_zero_point_change_to_the_top_eV": -0.01, "rev-vdW-DF2_prefactor_over_the_top_at_300_°C_per_s": "4.1e+12", "log10_rate_constant_per_s": {"rev-vdW-DF2": [3.1, 4.8, 6.0], "r²SCAN+rVV10": [3.0, 4.7, 5.9], "optB88-vdW": [2.5, 4.3, 5.6], "RPBE": [1.3, 3.3, 4.7], "range": [1.8, 1.5, 1.3], "range_without_RPBE": [0.6, 0.5, 0.4]}}}, "in_rev-vdW-DF2": {"apart": {"CH3CHC(CH)CHCHCH*": "C to 1 Co and 1 Si (×2); C to 1 Co; C to 1 Si", "CH3CH*": "C to 1 Co and 1 Si", "CHCHCHCCH*": "C to 1 Co and 1 Si (×3)"}, "along_the_path": {"before": {"eV_against_the_top_on_the_structures_mesh": -0.55, "parting_C7–C10_Å": 1.5, "bonded": "C to 1 Co and 1 Si (×2); C to 1 Co; C to 1 Si"}, "top": {"eV_against_the_top_on_the_structures_mesh": 0.0, "parting_C7–C10_Å": 2.05, "bonded": "C to 1 Co and 1 Si (×4)"}, "after": {"eV_against_the_top_on_the_structures_mesh": -0.25, "parting_C7–C10_Å": 2.75, "bonded": "C to 1 Co and 1 Si (×4)"}}, "at_the_top": {"bonds_to_the_slab_Å": {"C1–Si(s)": [1.89], "C1–Co(s)": [2.09], "C7–Si(s)": [1.99], "C7–Co(s)": [2.1], "C8–Si(s)": [1.87], "C8–Co(s)": [2.04], "C10–Si(s)": [1.95], "C10–Co(s)": [2.17]}, "own_bonds_Å": {"C1–C3": 1.45, "C3–C5": 1.36, "C5–C7": 1.46, "C7–C8": 1.44, "C10–C12": 1.51}, "bader_charge_e": -2.53, "bader_charges_e": {"C1": -0.8, "C3": -0.01, "C5": -0.03, "C7": -0.5, "C8": -0.81, "C10": -0.61, "C12": 0.03}, "work_function_eV": {"clean": 5.15, "with_it": 4.33}, "d_band_centre_of_the_bonded_atoms_when_clean_eV": -1.26, "largest_move_of_a_slab_atom_Å": 0.17, "wavenumbers_cm-1": "241i 101 147 198 212 245 270 277 306 391 395 441 457 502 584 642 729 738 815 834 913 926 937 964 983 1049 1069 1136 1208 1222 1246 1266 1341 1383 1410 1427 1531 2923 2935 2950 2979 2995 2998 3027 3033", "structure_Å": "C1 0.00 0.00 1.32; H2 -0.49 -0.87 1.79; C3 0.53 0.89 2.35; H4 0.79 0.37 3.28; C5 0.81 2.22 2.35; H6 1.30 2.62 3.24; C7 0.45 3.24 1.37; C8 1.22 4.45 1.29; H9 2.14 4.43 1.91; C10 -1.59 3.55 1.39; H11 -1.36 4.59 1.66; C12 -2.22 2.78 2.52; H13 -2.44 1.74 2.26; H14 -1.58 2.78 3.43; H15 -3.17 3.27 2.79; Co(s) -0.77 0.45 -0.56; Si(s) 1.21 -0.69 0.05; Co(s) 1.21 3.58 -0.56; Si(s) -0.75 2.58 -0.08; Si(s) 1.12 5.92 0.14; Co(s) -2.60 3.73 -0.52"}}, "run_times": ["a search for a fragment's poses with the learned potential PET-MAD (123 atoms): 934 s on 16 vCPUs (Intel Xeon).", "a search for a step's saddles with the learned potential PET-MAD (123 atoms): 1,701 s on 16 vCPUs (Intel Xeon).", "rev-vdW-DF2 search for a saddle and its ends in our DFT code, with the learned potential PET-MAD choosing the steps, 2 runs (123 atoms): 448 to 762 s each on 16 vCPUs (AMD EPYC, Intel Xeon).", "rev-vdW-DF2 relaxation of a slab in our DFT code (108 atoms): 32 s on 16 vCPUs (AMD EPYC).", "rev-vdW-DF2 single point on a slab in our DFT code, with a search for lower electronic states, 3 runs (108 to 123 atoms): 19 to 423 s each on 16 vCPUs (AMD EPYC).", "r²SCAN+rVV10 single point on a slab in our DFT code, with a search for lower electronic states, 2 runs (108 to 123 atoms): 115 to 182 s each on 16 vCPUs (AMD EPYC).", "optB88-vdW single point on a slab in our DFT code, with a search for lower electronic states, 2 runs (108 to 123 atoms): 45 to 60 s each on 16 vCPUs (AMD EPYC).", "RPBE single point on a slab in our DFT code, with a search for lower electronic states, 2 runs (108 to 123 atoms): 34 to 76 s each on 16 vCPUs (AMD EPYC).", "searches for saddles and their ends with a learned potential, and not DFT (123 atoms): 28 s on one shared H100.", "rev-vdW-DF2 force constants of an adsorbate by finite differences in our DFT code, 3 runs (123 atoms): 478 to 693 s each on 16 vCPUs (AMD EPYC, Intel Xeon)."]}